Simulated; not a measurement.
{"formula": "SrLaAgZn", "space_group": "F-43m", "property": "relaxed structure and formation energy", "method": {"name": "r²SCAN", "program": "dft", "known_error": "On alloys and other crystals with few anions or none in our tests, it missed measured formation enthalpies by 0.05 eV per atom and volumes by 1.5% on average. Its competing phases and elements may have used any of our builds. Put on one zero, their energies agreed within 0.13 meV per atom in nine of ten, but about one magnetic run in fifty ended in another state."}, "notes": ["A learned potential took the relaxation's first steps, and DFT finished it. No distortion of lower symmetry was looked for, except any that an order of spins or orbitals brings, so the crystal may be unstable against one.", "The hull is built from a list of measured and predicted phases of these elements, in the same method. Most of those were relaxed by a learned potential and then loosely by DFT, which in a few left the potential's cell as it was.", "In our tests the cohesive energies of 22 transition metals missed by 0.4 eV per atom on average, and a compound carries its elements' errors in proportion.", "The states at the Fermi level are averaged over about 0.1 eV.", "Our list of phases has no other structure of this formula, so none was compared."], "values": {"formation_energy_eV_per_atom": -0.237, "energy_above_hull_meV_per_atom": 72, "cohesive_energy_eV_per_atom": 2.75, "band_gap_eV": 0.0, "states_at_fermi_level_per_eV_per_atom": 0.74, "unenhanced_sommerfeld_coefficient_mJ_per_K2_per_mol_of_atoms": 1.73, "density_g_per_cm3": 5.94, "volume_Å3_per_atom": 27.95, "magnetic_order": "none", "dimensions_of_bonding": 3, "is_polar": false, "nearest_neighbours_Å": {"La–Ag": 3.31, "Sr–Ag": 3.31, "Sr–Zn": 3.31}, "neighbours": {"Sr": "4 Ag at 3.31 Å, 4 Zn at 3.31 Å and 6 La at 3.82 Å", "La": "4 Ag at 3.31 Å, 4 Zn at 3.31 Å and 6 Sr at 3.82 Å", "Ag": "4 Sr at 3.31 Å and 4 La at 3.31 Å", "Zn": "4 Sr at 3.31 Å and 4 La at 3.31 Å"}, "shortest_distances_of_other_pairs_Å": {"Ag–Zn": 3.82}, "lowest_mixture_of_other_formulas": [{"formula": "SrAg", "space_group": "Pnma", "share_of_atoms": 0.5, "formation_energy_eV_per_atom": -0.289, "structure_is_from": "the Materials Project"}, {"formula": "LaZn", "space_group": "Pm-3m", "share_of_atoms": 0.5, "formation_energy_eV_per_atom": -0.329, "structure_is_from": "the Materials Project"}], "energy_above_that_mixture_meV_per_atom": 72}, "structure": {"cell": {"a": 7.648}, "sites": [["Sr", "4a", 0, 0, 0], ["La", "4b", 0.5, 0.5, 0.5], ["Ag", "4c", 0.25, 0.25, 0.25], ["Zn", "4d", 0.75, 0.75, 0.75]], "relaxed_in": "r²SCAN", "before_relaxation": {"source": "a calculated one from the Alexandria database", "space_group": "F-43m", "cell": {"a": 7.688}, "sites": [["Sr", "4a", 0, 0, 0], ["La", "4b", 0.5, 0.5, 0.5], ["Ag", "4c", 0.25, 0.25, 0.25], ["Zn", "4d", 0.75, 0.75, 0.75]]}}, "notes_on_the_results": {"notes": ["The formation energy is relative to fcc Sr (ferromagnetic in r²SCAN, unlike the real metal; the moments lower that metal by about 8 meV per Sr atom), double hcp La, fcc Ag and hcp Zn.", "No lower state came from starting with parallel or opposed spins."]}, "run_times": {"relaxation_and_ground_state": ["The learned potential PET-MAD, first guess at the structure, which DFT may not use (4 atoms): 11 s on 4 vCPUs (AMD EPYC).", "r²SCAN single point, 9 runs: from 6 s (4 atoms, 5×5×5 k-mesh, spin-polarised) to 47 s (8 atoms, 256 k-points, spin-polarised, light settings) on 4 vCPUs (Intel Xeon), summing to 2.2 min.", "r²SCAN relaxation, 2 runs (4 atoms): 8 s (7×7×7 k-mesh, 4 steps) and 22 s (12×12×12 k-mesh, 2 steps) on 4 vCPUs (Intel Xeon).", "r²SCAN single point with band energies (4 atoms, 432 k-points, bands at 72 k-points): 11 s on 4 vCPUs (Intel Xeon).", "Together these used 12 vCPU-minutes."]}}